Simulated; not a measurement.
{"formula": "Be2SnGeP4", "space_group": "I-4", "property": "point defect", "of": {"defect": "Be vacancy", "site": ["Be", "2c", 0, 0.5, 0.25]}, "method": {"name": "r²SCAN supercell at one k-point, searched from several starting structures in PBEsol, corrected for its size, and set against HSE06's band edges", "program": "VASP 6.6.1, with our DFT code for the band edges and the permittivity, and pydefect 0.10.1 for the correction"}, "notes": ["At a charge of 0 or above, the vacancy's holes can bond the anions around it in many ways. So further starting structures brought those anions together, or moved one towards the empty site. The most promising new structures, if any, were also relaxed in r²SCAN, and count where it finds them clearly lower. A still lower one isn't ruled out.", "The remaining notes are on the crystal's structure and ground state.", "The gap in r²SCAN is typically 20 to 30% too narrow, by our tests."], "caution": "Some of these results are doubtful; see the notes after them.", "structure": {"cell": {"a": 5.298, "c": 10.646}, "sites": [["Be", "2a", 0, 0, 0], ["Be", "2c", 0, 0.5, 0.25], ["Sn", "2b", 0, 0, 0.5], ["Ge", "2d", 0, 0.5, 0.75], ["P", "8g", 0.2121, 0.235, 0.1302]], "relaxed_in": "r²SCAN", "starting_structure": "a calculated one from the Open Quantum Materials Database"}, "values": {"host_band_gap_eV": 1.63, "stable_charges": [2, 1, -1, -2], "further_charges_may_be_stable": true, "transition_levels": [{"charges": "+2/+1", "above_valence_band_eV": 0.34, "below_conduction_band_eV": 1.29}, {"charges": "+1/-1", "above_valence_band_eV": 0.71, "below_conduction_band_eV": 0.92}, {"charges": "-1/-2", "above_valence_band_eV": 0.78, "below_conduction_band_eV": 0.85}], "formation_energy_with_fermi_level_at_valence_band_top_eV": {"+2": 1.4, "+1": 1.74, "0": 2.47, "-1": 3.16, "-2": 3.93}, "formation_energy_with_fermi_level_in_mid_gap_eV": 2.3, "growth_for_these_energies": {"favours_the_defect": "most", "chemical_potentials_from_elements_at_0_K_eV": {"Be": -0.99}, "in_equilibrium_with": ["the phases into which the crystal would decompose, in its place", "elemental Sn", "solid BeP₂ from the Materials Project", "solid SnP from our own calculations"]}, "opposite_growth": {"chemical_potentials_from_elements_at_0_K_eV": {"Be": -0.23}, "in_equilibrium_with": ["the phases into which the crystal would decompose, in its place", "solid BeP₂ from the Materials Project", "solid Be₃P₂ (structure by analogy)"], "adds_to_formation_energy_eV": 0.76}, "unpaired_electrons": {"+2": 0, "+1": 1, "-1": 1, "-2": 0}, "capture_of_a_carrier": {"charge_before": -1, "captures": "electron", "zero_phonon_line_eV": 0.85, "relaxation_energy_eV": 0.18, "mean_phonon_energy_meV": 39, "huang_rhys_factor": 4.5, "classical_barrier_to_nonradiative_capture_eV": 0.64, "emission_peak_if_radiative_eV": 0.68, "emission_width_at_300_K_eV": 0.25}}, "ground_state": {"method": "r²SCAN", "program": "our DFT code", "energy_above_hull_meV_per_atom": 15, "magnetic_order": "none"}, "notes_on_the_results": {"notes": ["Charges from +2 to −2 were calculated, in a supercell of 48 atoms whose images lie 9.9 Å apart. There, at one mean-value k-point, away from Γ, VASP relaxed 30 defect structures with PBEsol, and then, with r²SCAN, the best at each charge that the defect held. A relaxation stops, often at its first step in the second functional, once it is predicted to gain under 4 meV more in the first or 8 meV in the second, and that gain is counted. One that runs out of steps may have up to 50 meV left. The size correction (after Kumagai and Oba) uses a static permittivity of 11.3 to 11.4 by axis. Of two sites it is on the one that is lowest at a charge of −2, by 0.09 eV in PBEsol. Its other charges were started only there, and on another site its levels may differ.", "Aligned by the mean electrostatic potential, HSE06's valence-band top lies 0.29 eV below r²SCAN's, and its conduction-band bottom 0.16 eV above r²SCAN's, whose gap is 1.18 eV with the supercell's settings. These values leave out spin–orbit coupling, which narrows the ground state's gap by 0.03 eV. Unless it is said below, a deep level stays put while those edges move, so its depth changes by that edge's shift.", "The level (+1/−1) takes more than one electron at once, but there the charge 0 lies 0.02 eV higher, so near that a negative U isn't shown.", "At a charge of −2, its 4 nearest P (at first 2.20 Å away) move about 0.05 Å inwards. At a charge of −1, with one unpaired electron and 53% of the atoms' spin on two P, its 4 nearest P (at first 2.20 Å away) move by under 0.05 Å on average. At a charge of +1, with one unpaired electron and 47% of the atoms' spin on one Ge and one Sn, one P atom nearby moves 2.1 Å, into the empty site, and then has 3 P at 2.24 to 2.29 Å. At a charge of +2, one P atom nearby moves 2.2 Å, into the empty site, and then has 3 P at 2.22 to 2.26 Å.", "At a charge of 0 it or the atoms near it can rearrange, but the best such structure that was found misses being stable by 0.02 eV where it comes nearest: one P atom nearby moves 2.0 Å, into the empty site, and then has 3 P at 2.27 to 2.31 Å.", "These energies put the crystal 15 meV per atom above its competing phases of other formulas, which is within the functional's error, so it is taken as level with them, which narrows the chemical potentials' range or fixes them.", "At a charge of −1 the defect can capture an electron from the conduction-band bottom, which frees 0.85 eV. The atoms then move, by 1.3 amu^½ Å in mass-weighted distance, and give 0.18 eV to phonons, so the emission peaks at 0.68 eV. Of that relaxation, 0.04 eV is the correction for the cell's size, mostly for the ions' polarisation beyond it. The motion and its forces are only those within the cell. By the forces that set off that motion, the phonons' mean energy is 39 meV, and so the Huang–Rhys factor is 4.5. That makes the band 0.20 eV wide at half its height in the cold, and 0.25 eV at 300 K. The two states' parabolas cross 0.64 eV up, which is the classical barrier to capture without light. Any error in HSE06's gap passes into these energies. Stiff modes rule the phonons' mean energy, so the Huang–Rhys factor is a lower bound. In our tests in GaN, this method's emission peaks were 0.15 to 0.9 eV too low.", "At a charge of +1 and +2 it has in effect become P on Be's site beside a vacancy of P. No barrier to that change was calculated, so a plain vacancy may persist, with other levels. Only the nearest neighbours are listed, so longer bonds may be left out."], "on_the_method": {"known_error": "This sort of defect wasn't checked systematically, but donors' levels deeper than 0.1 eV were 0.4 eV from measured ones on average, and anion vacancies' 0.6 eV; formation energies were 0.5 eV off for Schottky and Frenkel pairs, nearly all in halides, and a like calculation of neutral oxygen vacancies was 0.8 eV off."}}, "run_times": {"this_property": ["Our DFT code, r²SCAN single point (8 atoms, 75 k-points): 8 s on 4 vCPUs (Intel Xeon Platinum 8259CL).", "Our DFT code, HSE06 single point with band energies, 2 runs (8 atoms, 5×5×5 k-mesh): 53 s (bands at 1 k-point) and 65 s (bands at 3 k-points) on 16 vCPUs (Intel Xeon).", "Our DFT code, r²SCAN single point with band energies (8 atoms, 128 k-points, bands at 4 k-points): 6 s on 4 vCPUs (AMD EPYC).", "Our DFT code, r²SCAN DFPT Γ-point phonons, permittivity and Born charges with their ground state (8 atoms, 144 k-points, further k-points of its own for the field's response): 26 s on 16 vCPUs (AMD EPYC).", "pydefect, finite-size charge corrections, 29 runs: 1 to 3 s each on 4 vCPUs, summing to 62 s.", "Its runs, timed or not, include those on the perfect crystal, and any on an element, but not those behind its hull of competing phases."]}}